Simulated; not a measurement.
{"formula": "BaPb2GeCl8", "space_group": "P2/m", "property": "band gap", "method": {"name": "HSE06, without phonons or spin–orbit coupling, but for the values that name the coupling", "program": "dft", "known_error": "In our tests on ten halides of Tl or Pb, HSE06 without spin–orbit coupling missed the measured gap by 0.3 eV on average, either way."}, "notes": ["The change that spin–orbit coupling makes to the gap is from HSE06 made self-consistent with it.", "In our tests on five halides of Tl or Pb, HSE06's gap with the coupling was 0.4 to 1.0 eV narrower than the measured one.", "Coordinates of k are in the reciprocal axes of the conventional cell."], "caution": "The crystal's structure or ground state is in some doubt; see the notes after the results.", "values": {"band_gap_eV": 4.25, "gap_type": "indirect", "valence_top_at": "zone-boundary point k = (0.5, 0.5, 0)", "conduction_bottom_at": "zone-boundary point k = (0.5, 0, 0)", "least_direct_gap_eV": 4.37, "least_direct_gap_at": "zone-boundary point k = (0.5, 0, 0)", "band_gap_with_spin_orbit_eV": 3.77, "least_direct_gap_with_spin_orbit_eV": 3.86}, "structure": {"cell": {"a": 6.923, "b": 9.542, "c": 5.107, "beta": 84.95}, "sites": [["Ba", "1a", 0, 0, 0], ["Pb", "2l", 0.5, 0.2632, 0.5], ["Ge", "1b", 0, 0.5, 0], ["Cl", "2m", 0.2585, 0, 0.4833], ["Cl", "2n", 0.2322, 0.5, 0.5332], ["Cl", "4o", 0.2505, 0.2732, 0.0263]], "relaxed_in": "r²SCAN+rVV10", "starting_structure": "a calculated one from the Alexandria database"}, "ground_state": {"method": "r²SCAN+rVV10", "program": "dft", "energy_above_hull_meV_per_atom": 87, "band_gap_eV": 3.6, "band_gap_with_spin_orbit_eV": 3.14, "magnetic_order": "none"}, "notes_on_the_results": {"notes": ["The remaining notes are on the crystal's structure and ground state.", "The crystal's relaxation moved far from the starting structure."]}, "run_times": {"this_property": ["HSE06 single point with band energies, 2 runs (12 atoms): 18 s (12 k-points, bands at 2 k-points) and 22 s (18 k-points, bands at 9 k-points) on 16 vCPUs (Intel Xeon).", "HSE06+SOC single point with band energies (12 atoms, 12 k-points, bands at 2 k-points): 82 s on 16 vCPUs (Intel Xeon).", "Together these used 33 vCPU-minutes."]}}